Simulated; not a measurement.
{"material": "amorphous Al₃₈Hf₃₆La₂₆ oxide", "nominal_atomic_percent": {"Al": 14.18, "Hf": 13.43, "La": 9.7, "O": 62.69}, "how_its_cells_were_made": "The learned potential PET-MAD-S 1.6 cooled 6 melts of about 100 atoms (starting temperature 4300 to 4500 K) at 94 to 99 K/ps, with its pressure corrected to DFT's, to 45% of their starting temperature, and then to 300 K in a few ps. VASP, in r²SCAN+rVV10 without spin, then relaxed each glass's atoms and volume at 0 K. Springs kept the hot anions from pairing. So fast a quench leaves more disorder than a real glass has, and the composition may really crystallise or unmix.", "cell": "Number 3 of 6. One cell's values scatter about the glass's.", "atoms_in_the_cell": {"Al": 15, "Hf": 14, "La": 9, "O": 64}, "structure": {"method": "A learned potential's quench, last relaxed in r²SCAN+rVV10 by our DFT code.", "cubic_cell_side_angstrom": 10.726, "positions_angstrom": {"Al": [[10.46, 0.75, 1.41], [10.07, 3.19, 3.26], [0.63, 3.78, 0.17], [9.23, 7.45, 5.16], [0.95, 2.56, 5.9], [8.0, 4.41, 4.52], [7.64, 5.84, 6.82], [2.27, 8.64, 8.38], [4.12, 3.86, 0.08], [10.53, 3.9, 7.96], [4.87, 9.46, 9.78], [0.45, 8.37, 2.83], [10.0, 7.3, 7.88], [3.61, 8.59, 3.3], [6.99, 10.62, 0.62]], "Hf": [[5.95, 7.91, 4.99], [4.6, 5.65, 3.23], [8.52, 5.39, 9.61], [2.36, 3.5, 2.76], [4.82, 0.62, 2.62], [1.74, 0.16, 3.57], [8.03, 2.03, 6.34], [9.73, 6.02, 1.78], [4.8, 6.49, 7.98], [5.33, 3.81, 5.77], [2.89, 3.63, 8.04], [5.64, 1.84, 9.26], [9.98, 8.86, 10.62], [9.01, 1.46, 9.67]], "La": [[6.89, 3.41, 1.68], [2.57, 0.69, 0.12], [8.23, 10.68, 3.56], [2.75, 6.63, 0.4], [6.48, 7.5, 1.06], [1.94, 6.2, 5.46], [4.1, 0.45, 6.33], [0.08, 10.31, 6.88], [7.35, 9.52, 7.81]], "O": [[10.72, 7.78, 6.22], [7.45, 1.44, 8.21], [1.87, 8.73, 3.86], [10.4, 5.35, 10.69], [6.76, 9.38, 10.1], [7.88, 8.55, 4.66], [8.57, 0.12, 6.0], [3.83, 3.99, 4.3], [8.62, 5.82, 5.29], [2.48, 5.56, 2.91], [8.85, 4.58, 2.95], [4.88, 2.73, 7.53], [3.84, 4.95, 6.77], [3.79, 5.1, 9.4], [5.11, 10.67, 8.45], [2.39, 2.04, 6.85], [3.07, 9.27, 9.82], [7.37, 4.03, 6.41], [5.05, 0.28, 0.28], [9.48, 10.36, 8.88], [0.63, 10.25, 0.35], [7.9, 5.52, 0.77], [5.82, 3.51, 10.33], [0.66, 7.61, 1.24], [3.21, 10.08, 2.19], [9.0, 7.44, 9.43], [9.42, 1.77, 2.43], [1.15, 4.27, 6.71], [2.29, 9.9, 7.19], [6.27, 6.83, 3.29], [8.39, 7.57, 6.97], [7.29, 1.54, 10.7], [4.81, 5.04, 1.35], [6.31, 4.29, 3.94], [1.12, 3.73, 9.15], [9.05, 3.48, 9.15], [9.73, 5.52, 7.83], [4.87, 9.58, 4.25], [0.33, 4.04, 1.98], [6.59, 1.46, 2.8], [4.1, 7.55, 1.96], [8.89, 10.58, 0.68], [2.38, 4.03, 0.69], [10.58, 10.05, 2.85], [2.91, 7.19, 7.66], [3.6, 2.43, 9.65], [4.04, 2.36, 1.77], [5.96, 6.05, 6.07], [6.87, 5.79, 8.48], [4.94, 7.6, 9.75], [5.5, 8.37, 6.96], [8.92, 2.86, 4.69], [0.56, 8.26, 8.82], [8.9, 7.89, 1.37], [3.96, 7.19, 4.55], [6.18, 1.82, 5.56], [1.37, 1.48, 2.14], [3.42, 1.15, 4.1], [10.64, 2.05, 0.03], [10.2, 2.31, 7.09], [0.89, 3.3, 4.26], [6.49, 9.77, 2.08], [0.75, 0.87, 5.14], [10.27, 7.11, 3.65]]}}, "density": {"method": "The volume that VASP's r²SCAN+rVV10 gave after the learned potential's quench.", "known_error": "It was 4% from the measured density (root mean square) in 45 oxide glasses and dense films.", "g_per_cm3": 6.97}, "thermal_conductivity": {"method": "Calculated by the harmonic theory of Allen and Feldman, in r²SCAN+rVV10 without spin, by our plane-wave PAW DFT code. That relaxed the cell's atoms again at its volume, to 0.003 eV/Å, and found its force constants by perturbation theory, at 500 eV and Γ. They were interpolated to 4×4×4 wavevectors, with the long-ranged forces of the Born charges. A mode's diffusivity sums its couplings to the others by the heat flux, and we gave that sum's delta function a Gaussian's standard deviation of 1.2 meV, which is four spacings of the lower half of the modes. The modes have Bose–Einstein statistics, and the structure is frozen at every temperature. Anharmonicity, the long free paths of sound waves, any electrons' heat and a film's interfaces are left out.", "known_error": "It usually reads low, and it failed its check on films. For about 55 bulk oxide glasses at room temperature, it gave a median 0.8 of the measured value, and 0.65 to 1.1 for eight in ten. About a quarter of those were measured as diffusivities, which we multiplied by our own heat capacities. For 19 oxide and nitride films the median was 0.8 too, but that range was 0.5 to 1.6, and it predicted the changes between one laboratory's films no better than assuming none. In–Zn and In–Ga–Zn oxides read 0.45 to 0.75, and no oxide of Hf or Zr could be checked. Other temperatures are nearly unchecked, and the cold values can be much lower still, as Si₃N₄'s was at 100 K.", "at_300_k_w_per_m_k": 0.871, "along_x_y_and_z_at_300_k_w_per_m_k": [0.83, 0.851, 0.93], "by_temperature_w_per_m_k": {"100 K": 0.378, "150 K": 0.55, "200 K": 0.69, "250 K": 0.794, "300 K": 0.871, "400 K": 0.967, "500 K": 1.02, "600 K": 1.05}}, "dielectric_response": {"method": "Perturbation theory in r²SCAN+rVV10 by our DFT code, on a shifted 2×2×2 mesh, with the ions' part from the harmonic modes at Γ. One soft mode can dominate that part in a cell.", "known_error": "These weren't themselves checked against measurements. In 356 oxide cells both constants were a median 2% above those of a method in VASP, whose static constant erred by about 25% against measured oxides. That one was 1.6 to 1.8 times too high for five of nine films with much La or Zr, and only 0.4 to 0.6 of the four highest measured constants, those of Nb₂O₅, SrTa₂O₆, LaLuO₃ and a bismuth borate.", "electronic_dielectric_constant": 3.95, "static_dielectric_constant": 19.6, "mean_born_charges_e": {"Al": 2.9, "Hf": 4.79, "La": 4.23, "O": -2.32}}, "run_times": ["r²SCAN+rVV10 relaxation, perturbation theory with a field and Allen–Feldman sums in our DFT code (102 atoms): 581 s on 16 vCPUs (AMD EPYC)."]}